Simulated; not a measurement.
{"reaction": "MoEt6 → MoHEt5 + C2H4", "what": "β-Hydride elimination from Et in hexaethylmolybdenum, in the gas", "ligands": {"Et": "ethyl"}, "about": "Each species is calculated as one uncharged molecule in vacuum, in its lowest form found, whatever its form in a real solid, liquid or vapour. Molecules are chosen to fill series, and some have never been made.", "series": ["β-Hydride elimination from X in MoX6, in the gas"], "method": {"program": "The DFT code, in Gaussian basis sets, with all electrons and scalar relativity (X2C).", "structures": "Shapes, conformers and spins were searched with the learned potential OrbMol-v2. The lowest few of each spin were then relaxed in PBE0-D3(BJ), which also gave the harmonic vibrations. That used x2c-TZVPPall on C and H, and the energies' basis on other atoms.", "energies": "Single points on those structures, each with a search for lower electronic states, in x2c-TZVPPall (quadruple zeta from K on) with added diffuse functions, and with no counterpoise correction. Open shells are unrestricted, and so is a singlet where that lowers it. Each species has the spin that is lowest in ωB97M-V, which is the main method. ωB97M(2) is a double hybrid.", "CCSD(T)": "On restricted Hartree–Fock orbitals, in x2c-TZVPPall, plus MP2's change on going to x2c-QZVPPall with added diffuse functions. Hf to Hg instead have cc-pwCVTZ-PP and cc-pwCVQZ-PP, with core potentials. The valence is correlated, with any shells just under it, and the rest is frozen. It isn't extrapolated to a complete basis.", "thermal_terms": "An ideal gas at 1 bar, of rigid rotors with PBE0-D3(BJ)'s unscaled harmonic vibrations. The entropy of modes under about 100 cm⁻¹ is damped by Grimme's formula. Only one conformer counts, so entropies and free energies of floppy molecules are rough. All the methods share these terms, and the spin–orbit shift.", "charges_and_bond_orders": "Intrinsic charges and spin populations come from the DFT code's own form of intrinsic atomic orbitals, and bond orders are Wiberg–Mayer indices in similar orbitals.", "spin_orbit_coupling": "Its shift is that of self-consistent two-component PBE0, in a triple-zeta basis with spin–orbit core potentials on heavy atoms. A light degenerate radical has its first-order lowering instead, and a free F, Cl or Br atom has its hydride's shift plus that lowering (an atom's from the DFT code's built-in PBE atom)."}, "check_against_measurements": "This kind of step is unchecked, as the check had no such case. On 16 measured enthalpies of reductive elimination (of H2, CH4, SiH4 or a halogen, mostly from groups 13 and 14), ωB97M-V is off by a mean of 11 kJ/mol (3.7%), and passes the marks that were set beforehand.", "check_of_the_search": "Of 139 random reactions that were searched again, with 2.5 times the effort and other random starts, 0 of 263 species and 2 of 32 saddles came out over 4 kJ/mol lower. The largest fall in a barrier was 41 kJ/mol (13%). The reaction enthalpies moved by a mean of 0.1 kJ/mol (0.04%). That leaves out 1 whose repeat hadn't ended.", "products_less_reactants": {"enthalpy_at_298_K_kJ_per_mol": {"ωB97M-V": 53.3, "PBE0-D3(BJ)": 64.0, "r²SCAN-D4": 66.2, "ωB97M(2)": 59.0, "CCSD(T)": 57.2}, "agreement": "The 5 values agree on its sign. They span 13 kJ/mol, or 24% of ωB97M-V's.", "its_parts_kJ_per_mol": {"ωB97M-V electronic energy": 69.0, "spin–orbit shift": 0.1, "PBE0-D3(BJ) zero-point energy": -17.4, "heating to 298 K": 1.6}, "PBE0-D3(BJ)_entropy_at_298_K_J_per_mol_K": 170, "ωB97M-V_Gibbs_energy_at_1_bar_kJ_per_mol": {"298 K": 3, "500 K": -33, "700 K": -68}, "D3(BJ)_dispersion's_part_of_PBE0's_value_kJ_per_mol": 22.7}, "barrier": {"path": "One step, in the reactant's spin, in which a hydrogen moves from the ligand's β carbon to the centre, through a four-membered ring. No other mechanism was searched, and one may be faster.", "search": "It's the lowest found in 48 tries with the learned potential OrbMol-v2, refined in PBE0-D3(BJ). It was followed downhill to both sides in PBE0-D3(BJ) too.", "check_against_measurements": "This reaction counts as unchecked, as the check had too few cases like it. A check on 9 measured activation energies (of β-hydride elimination from alkyls of B, Al and Ga, and of the decay of SiH4, Si2H6 and GeH4) missed its marks, as only 5 gave a saddle in PBE0. With ωB97M-V added for such saddles, 9 of the same cases give one, and ωB97M-V is off by a mean of 10 kJ/mol (6.3%), and most on Si2H6, whose saddle lies under its products. Its changes between like molecules are 83% off, and too few are clear for a verdict.", "from_the_separate_reactants_to_the_saddle_without_tunnelling": {"enthalpy_at_298_K_kJ_per_mol": {"ωB97M-V": 80.0, "PBE0-D3(BJ)": 91.8, "r²SCAN-D4": 92.4, "ωB97M(2)": 86.6, "CCSD(T)": 84.2}, "agreement": "The 5 values agree on its sign. They span 12 kJ/mol, or 16% of ωB97M-V's.", "its_parts_kJ_per_mol": {"ωB97M-V electronic energy": 90.8, "spin–orbit shift": 0.1, "PBE0-D3(BJ) zero-point energy": -10.0, "heating to 298 K": -0.9}, "PBE0-D3(BJ)_entropy_at_298_K_J_per_mol_K": 3, "ωB97M-V_Gibbs_energy_at_1_bar_kJ_per_mol": {"298 K": 79, "500 K": 77, "700 K": 75}, "D3(BJ)_dispersion's_part_of_PBE0's_value_kJ_per_mol": 0.5}, "saddle_in_PBE0-D3(BJ)": {"imaginary_wavenumber_cm⁻¹": 85, "breaking": [{"bond": "C–H", "length_Å": 2.303, "order": 0.04}, {"bond": "Mo–C", "length_Å": 3.015, "order": 0.11}], "forming": [{"bond": "Mo–H", "length_Å": 1.641, "order": 0.78}], "moving_hydrogen's_intrinsic_charge_e": -0.04, "centre's_intrinsic_charge_e": 1.1, "atoms_Å": "Mo 0.000 0.000 0.000; C 1.038 0.817 3.057; C 1.298 0.782 1.567; H 0.020 1.138 3.291; H 1.198 -0.153 3.530; H 1.724 1.518 3.544; H 1.251 1.807 1.173; H 2.319 0.438 1.385; C -1.153 1.742 -2.226; C -1.077 1.693 -0.704; H -1.522 2.716 -2.564; H -0.182 1.592 -2.704; H -1.833 0.988 -2.627; H -0.386 2.471 -0.344; H -2.047 1.917 -0.269; C 1.044 -2.322 1.757; C -0.222 -1.490 1.624; H 1.259 -2.909 0.864; H 1.923 -1.712 1.971; H 0.942 -3.032 2.586; H -0.451 -1.025 2.579; H -1.059 -2.142 1.372; C -2.894 -0.176 1.103; C -2.918 -0.752 -0.098; H -0.762 0.673 1.288; H -3.105 0.877 1.234; H -2.725 -0.748 2.005; H -2.772 -1.817 -0.217; H -3.155 -0.187 -0.990; C -0.695 -1.683 -2.467; C -0.165 -1.885 -1.052; H -0.575 -2.599 -3.055; H -1.758 -1.435 -2.481; H -0.174 -0.896 -3.016; H -0.709 -2.686 -0.556; H 0.884 -2.201 -1.105; C 2.491 1.742 -1.121; C 1.822 0.388 -1.028; H 2.935 2.036 -0.169; H 3.296 1.744 -1.863; H 1.784 2.524 -1.411; H 2.541 -0.388 -0.745; H 1.434 0.096 -2.020"}}, "rates": {"method": "Transition-state theory for this one path, with no tunnelling or recrossing. It's capped where the step or its reverse would outrun the collisions of hard spheres 5 Å across. It's the forward rate alone, in the high-pressure limit, so a small molecule at a reactor's pressure can be far slower, and a surface far faster. The rates aren't checked against measurements, and an error of 10 kJ/mol changes one 8-fold at 300 °C. The methods share their entropies, whose error can be tenfold too, and isn't in the spread.", "200 °C": {"log10_of_the_rate_per_s": {"ωB97M-V": 4.5, "PBE0-D3(BJ)": 3.1, "r²SCAN-D4": 3.1, "ωB97M(2)": 3.7, "CCSD(T)": 4.0}, "spread_across_methods_in_powers_of_ten": 1.4, "in_ωB97M-V": {"set_by": "the saddle", "ΔH_kJ_per_mol": 80, "log10_of_the_prefactor_of_exp(−ΔH/RT)_per_s": 13.2}}, "300 °C": {"log10_of_the_rate_per_s": {"ωB97M-V": 6.1, "PBE0-D3(BJ)": 5.0, "r²SCAN-D4": 5.0, "ωB97M(2)": 5.5, "CCSD(T)": 5.7}, "spread_across_methods_in_powers_of_ten": 1.1, "in_ωB97M-V": {"set_by": "the saddle", "ΔH_kJ_per_mol": 79, "log10_of_the_prefactor_of_exp(−ΔH/RT)_per_s": 13.3}}, "400 °C": {"log10_of_the_rate_per_s": {"ωB97M-V": 7.3, "PBE0-D3(BJ)": 6.4, "r²SCAN-D4": 6.3, "ωB97M(2)": 6.8, "CCSD(T)": 7.0}, "spread_across_methods_in_powers_of_ten": 1.0, "in_ωB97M-V": {"set_by": "the saddle", "ΔH_kJ_per_mol": 79, "log10_of_the_prefactor_of_exp(−ΔH/RT)_per_s": 13.4}}}, "species": [{"species": "MoEt6", "name": "hexaethylmolybdenum", "formula": "C12H30Mo", "spin": "singlet", "starts_relaxed": {"by the learned potential": 52, "by DFT, until clearly higher": 3}, "in_PBE0-D3(BJ)": {"bonds_to_the_centre": [{"ligand": "Et", "count": 3, "distances_Å": {"Mo–C": 2.127}, "bond_order": 0.87, "relaxed_force_constant_N_per_m": 168, "ligand's_intrinsic_charge_e": -0.23}, {"ligand": "Et", "count": 3, "distances_Å": {"Mo–C": 2.196}, "bond_order": 0.82, "relaxed_force_constant_N_per_m": 149, "ligand's_intrinsic_charge_e": -0.18}], "angles_degrees": {"C–Mo–C": [75, 76, 96, 125, 126, 138]}, "centre's_charge_e": {"intrinsic": 1.22, "Bader": 1.74}, "dipole_moment_D": 1.22, "highest_filled_level_eV": -6.29, "orbital_gap_eV": 4.55, "zero_point_energy_kJ_per_mol": 1029.1, "entropy_at_298_K_J_per_mol_K": 595, "strongest_harmonic_infrared_bands_[cm⁻¹,km/mol]": [[1181, 129], [3030, 218], [3062, 77], [3088, 100], [3136, 166]], "atoms_Å": "Mo 0.000 0.000 0.000; C 0.343 1.496 2.692; C 1.135 0.739 1.640; H -0.285 2.276 2.257; H -0.309 0.829 3.261; H 1.008 1.983 3.413; H 1.752 1.446 1.059; H 1.819 0.030 2.104; C -1.278 2.054 -1.935; C -0.954 1.842 -0.466; H -1.611 3.079 -2.122; H -0.415 1.874 -2.580; H -2.080 1.392 -2.268; H -0.115 2.496 -0.173; H -1.801 2.113 0.162; C 1.100 -2.429 1.494; C -0.168 -1.588 1.507; H 1.079 -3.177 0.702; H 2.015 -1.846 1.362; H 1.213 -2.963 2.444; H -0.289 -1.099 2.475; H -1.031 -2.235 1.354; C -2.730 -0.031 1.374; C -2.140 -0.494 0.050; H -2.347 0.933 1.715; H -3.816 0.084 1.288; H -2.543 -0.750 2.171; H -2.339 -1.557 -0.081; H -2.613 0.034 -0.780; C -0.902 -1.565 -2.464; C -0.168 -1.855 -1.163; H -0.677 -2.336 -3.208; H -1.982 -1.555 -2.323; H -0.629 -0.610 -2.921; H -0.684 -2.652 -0.629; H 0.847 -2.199 -1.370; C 2.873 -0.470 -1.061; C 1.549 0.169 -1.446; H 2.805 -1.560 -1.055; H 3.661 -0.203 -1.772; H 3.212 -0.157 -0.072; H 1.277 -0.086 -2.469; H 1.641 1.268 -1.403"}}, {"species": "MoHEt5", "name": "pentaethylhydridomolybdenum", "formula": "C10H26Mo", "spin": "singlet", "starts_relaxed": {"by the learned potential": 56, "by DFT, until clearly higher": 2}, "in_PBE0-D3(BJ)": {"bonds_to_the_centre": [{"ligand": "H", "count": 1, "distances_Å": {"Mo–H": 1.638}, "bond_order": 0.82, "relaxed_force_constant_N_per_m": 231, "ligand's_intrinsic_charge_e": -0.05}, {"ligand": "Et", "count": 1, "distances_Å": {"Mo–C": 2.191}, "bond_order": 0.83, "relaxed_force_constant_N_per_m": 172, "ligand's_intrinsic_charge_e": -0.18}, {"ligand": "Et", "count": 2, "distances_Å": {"Mo–C": 2.111}, "bond_order": 0.9, "relaxed_force_constant_N_per_m": 185, "ligand's_intrinsic_charge_e": -0.22}, {"ligand": "Et", "count": 1, "distances_Å": {"Mo–C": 2.152}, "bond_order": 0.8, "relaxed_force_constant_N_per_m": 173, "ligand's_intrinsic_charge_e": -0.29}, {"ligand": "Et", "count": 1, "distances_Å": {"Mo–C": 2.173}, "bond_order": 0.83, "relaxed_force_constant_N_per_m": 185, "ligand's_intrinsic_charge_e": -0.1}], "angles_degrees": {"C–Mo–C": [76, 77, 92, 98, 114, 120, 124, 126, 143], "C–Mo–H": [67, 69, 72, 125, 137]}, "centre's_charge_e": {"intrinsic": 1.06, "Bader": 1.66}, "dipole_moment_D": 1.25, "highest_filled_level_eV": -6.65, "orbital_gap_eV": 5.31, "zero_point_energy_kJ_per_mol": 877.5, "entropy_at_298_K_J_per_mol_K": 546, "strongest_harmonic_infrared_bands_[cm⁻¹,km/mol]": [[436, 55], [3029, 171], [3089, 79], [3116, 56], [3129, 77]], "atoms_Å": "Mo 0.000 0.000 0.000; H -0.944 -1.156 0.675; C 1.722 0.129 2.567; C 0.970 -0.904 1.745; H 2.418 0.727 1.975; H 1.040 0.822 3.064; H 2.311 -0.357 3.352; H 0.267 -1.425 2.393; H 1.663 -1.652 1.350; C -2.170 -1.747 -1.700; C -0.760 -1.221 -1.545; H -2.270 -2.383 -2.585; H -2.897 -0.939 -1.804; H -2.463 -2.341 -0.832; H -0.045 -2.054 -1.502; H -0.471 -0.617 -2.423; C 0.962 2.869 0.274; C -0.149 2.075 -0.388; H 1.947 2.432 0.103; H 0.815 2.928 1.355; H 0.998 3.897 -0.102; H -1.115 2.559 -0.248; H 0.025 2.001 -1.478; C 2.295 0.380 -2.008; C 2.029 -0.286 -0.659; H 3.296 0.131 -2.377; H 1.592 0.062 -2.781; H 2.244 1.470 -1.949; H 2.765 0.045 0.075; H 2.162 -1.370 -0.753; C -2.395 0.658 0.795; C -1.185 0.719 1.674; H -3.122 -0.087 1.112; H -2.116 0.340 -0.251; H -2.882 1.623 0.641; H -0.908 1.726 1.979; H -1.240 0.069 2.541"}}, {"species": "C2H4", "name": "ethylene", "formula": "C2H4", "smiles": "C=C", "spin": "singlet"}], "run_times": ["search over shapes, conformers and spins, with the learned potential OrbMol-v2, 3 runs (6 to 43 atoms): 14 to 580 s each on 4 vCPUs (AMD EPYC).", "PBE0-D3(BJ) relaxations and vibrations, in the DFT code, 2 runs (37 to 43 atoms): 651 to 779 s each on 16 vCPUs (AMD EPYC).", "single points in four functionals, with PBE0's charges and bond orders, in the DFT code, 3 runs (37 to 43 atoms): 273 to 439 s each on 16 vCPUs (AMD EPYC).", "PBE0-D3(BJ) relaxations and vibrations, in the DFT code (6 atoms): 10 s on 4 vCPUs (AMD EPYC).", "single points in four functionals, with PBE0's charges and bond orders, in the DFT code (6 atoms): 17 s on 4 vCPUs (AMD EPYC).", "PBE0 single points without and with spin–orbit coupling, in the DFT code, 3 runs (37 to 43 atoms): 45 to 55 s each on 16 vCPUs (AMD EPYC).", "CCSD(T) in a triple-zeta basis, and MP2 in a quadruple-zeta one, in the DFT code, 2 runs (37 to 43 atoms): 104 to 222 s each on one H200.", "PBE0 single points without and with spin–orbit coupling, in the DFT code (6 atoms): 3 s on 4 vCPUs (AMD EPYC).", "CCSD(T) in a triple-zeta basis, and MP2 in a quadruple-zeta one, in the DFT code (6 atoms): 5 s on 4 vCPUs (AMD EPYC).", "search for the saddle point, with the learned potential OrbMol-v2 (43 atoms): 2,341 s on 4 vCPUs (AMD EPYC).", "PBE0-D3(BJ) saddle search and vibrations, in the DFT code (43 atoms): 1,316 s on 16 vCPUs (AMD EPYC).", "CCSD(T) in a triple-zeta basis, and MP2 in a quadruple-zeta one, in the DFT code (43 atoms): 190 s on one H100."]}